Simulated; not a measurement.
{"formula": "MgPd2Cu", "space_group": "Fm-3m", "property": "Bader charges", "method": {"name": "r²SCAN, with Bader's analysis of the density", "program": "our DFT code", "known_error": "In our tests on over 100 crystals, our DFT code's and VASP's mean charges of an element differed by 0.01 e in the median, and by about 0.3 e at most, in perchlorates, where our DFT code's match a calculation with all the electrons."}, "notes": ["A Bader charge is not an oxidation state: in a salt it's usually smaller, and in an alloy it also counts how the atoms share the space.", "Our own script averages the atoms' charges, and gives any maximum of the density on a bond between two like atoms of a non-metal or metalloid to those atoms.", "Electrons between the atoms, as in an electride, count as an atom's unless the density has a maximum there."], "structure": {"cell": {"a": 6.104}, "sites": [["Mg", "4a", 0, 0, 0], ["Pd", "8c", 0.25, 0.25, 0.25], ["Cu", "4b", 0.5, 0.5, 0.5]], "relaxed_in": "r²SCAN", "starting_structure": "a calculated one from the Open Quantum Materials Database"}, "values": {"mean_charges_e": {"Mg": 1.6, "Pd": -0.83, "Cu": 0.06}, "mean_basin_volumes_Å3": {"Mg": 5.2, "Pd": 19.6, "Cu": 12.4}}, "ground_state": {"method": "r²SCAN", "program": "our DFT code", "energy_above_hull_meV_per_atom": 0, "magnetic_order": "none"}, "run_times": {"this_property": ["Our DFT code, r²SCAN single point with Bader charges (4 atoms, 16×16×16 k-mesh): 8 s on 4 vCPUs (AMD EPYC)."]}}